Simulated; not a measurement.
{"formula": "C32H26N2O2S4", "space_group": "P-1", "property": "orbital make-up of the electronic states", "method": {"name": "r²SCAN+rVV10, with Löwdin's projections of the states", "program": "our DFT code", "known_error": "In our tests on 61 crystals, our DFT code and VASP agreed within 0.05 eV on a centre and 1 point on a share nine times in ten, but another choice of orbitals often changes a share by 10 to 60% of itself, and typically moves a centre by 0.1 eV, or by 0.3 for an early metal's d and 0.7 for a metal's p."}, "notes": ["Our DFT code projects the states on free atoms' orbitals, made orthogonal by Löwdin's method, and our own script averages over energy, so counts and shares are approximate.", "A shell's centre is the mean energy of the middle 80% of its filled states, over all its element's atoms, and its marks are the means around their 10% and 90% points. Its count includes its share of the bonds, so a formally empty shell has one too.", "Energies are from the valence-band top, and states are counted down to −12 eV. A shell may have gaps between its marks, so its centre is a mean and needn't be a level. Weight in a distant band can pull a mark far out, and the centre too.", "The shares of the highest filled and the lowest empty state are means over any states that are degenerate with them. Those within 0.3 eV can differ, since a flatter band nearby can outweigh that state.", "The rest of the states lies in shells that aren't named, such as most elements' outer s, or in no orbital, as between the atoms."], "caution": "Some of these results are doubtful; see the notes after them.", "structure": {"cell": {"a": 7.295, "b": 7.836, "c": 11.715, "alpha": 88.25, "beta": 82.59, "gamma": 83.8}, "sites": [["C", "2i", 0.0107, 0.0299, 0.0522], ["C", "2i", 0.0116, 0.4264, 0.8891], ["C", "2i", 0.0233, 0.3529, 0.7779], ["C", "2i", 0.0931, 0.1045, 0.2433], ["C", "2i", 0.1302, 0.621, 0.285], ["C", "2i", 0.138, 0.8633, 0.8789], ["C", "2i", 0.1564, 0.4752, 0.0651], ["C", "2i", 0.1678, 0.399, 0.9516], ["C", "2i", 0.1877, 0.2539, 0.7324], ["C", "2i", 0.2061, 0.7239, 0.6889], ["C", "2i", 0.2905, 0.5266, 0.239], ["C", "2i", 0.304, 0.4544, 0.1301], ["C", "2i", 0.3185, 0.84, 0.6078], ["C", "2i", 0.3263, 0.299, 0.9032], ["C", "2i", 0.3363, 0.2271, 0.7945], ["C", "2i", 0.4456, 0.7404, 0.5143], ["H", "2i", 0.1208, 0.6514, 0.6425], ["H", "2i", 0.1182, 0.6791, 0.3689], ["H", "2i", 0.1936, 0.2003, 0.6477], ["H", "2i", 0.221, 0.9325, 0.5685], ["H", "2i", 0.295, 0.6345, 0.7365], ["H", "2i", 0.3675, 0.6639, 0.4652], ["H", "2i", 0.4093, 0.5081, 0.2864], ["H", "2i", 0.4005, 0.9112, 0.6578], ["H", "2i", 0.4334, 0.3807, 0.0978], ["H", "2i", 0.446, 0.2749, 0.9494], ["H", "2i", 0.4629, 0.1506, 0.7595], ["H", "2i", 0.4474, 0.346, 0.4502], ["H", "2i", 0.5152, 0.8286, 0.454], ["O", "2i", 0.2901, 0.8154, 0.9078], ["N", "2i", 0.0802, 0.824, 0.7752], ["S", "2i", 0.1905, 0.1143, 0.3611], ["S", "2i", 0.2056, 0.9919, 0.1224]], "relaxed_in": "r²SCAN+rVV10", "starting_structure": "a measured one from the Crystallography Open Database"}, "values": {"filled_shells": {"C 2p": {"electrons_per_atom": 2.7, "centre_eV": -5.57, "lower_mark_eV": -9.9, "upper_mark_eV": -2.2}, "H 1s": {"electrons_per_atom": 0.7, "centre_eV": -6.0, "lower_mark_eV": -10.3, "upper_mark_eV": -3.5}, "O 2p": {"electrons_per_atom": 4.6, "centre_eV": -4.65, "lower_mark_eV": -7.8, "upper_mark_eV": -2.2}, "N 2p": {"electrons_per_atom": 3.0, "centre_eV": -6.77, "lower_mark_eV": -11.6, "upper_mark_eV": -2.0}, "S 3p": {"electrons_per_atom": 4.0, "centre_eV": -3.31, "lower_mark_eV": -7.3, "upper_mark_eV": -1.0}}, "shares_within_0.3_eV_of_the_valence_band_top_percent": {"C 2p": 96, "S 3p": 2, "the rest": 1}, "shares_within_0.3_eV_of_the_conduction_band_bottom_percent": {"C 2p": 56, "S 3p": 23, "O 2p": 18, "the rest": 3}, "shares_of_the_highest_filled_state_percent": {"C 2p": 98, "N 2p": 1, "the rest": 1}, "shares_of_the_lowest_empty_state_percent": {"C 2p": 55, "S 3p": 23, "O 2p": 18, "the rest": 3}}, "ground_state": {"method": "r²SCAN+rVV10", "program": "our DFT code", "energy_above_hull_meV_per_atom": 157, "magnetic_order": "none"}, "notes_on_the_results": {"notes": ["What a shell has below the lowest energy that is counted, as in the 2s bands of N, O and F, is left out, so its count can be short. That limit may run through a band here, so the marks and centres of H 1s and N 2p may depend on it.", "The remaining notes are on the crystal's structure and ground state.", "Its volume ends 7% smaller than in the measured structure from which it began. The calculation leaves out thermal and zero-point expansion.", "In our tests on crystals of molecules, so narrow a gap in r²SCAN+rVV10 was typically 25 to 40% narrower than HSE06's, which may itself be too narrow."]}, "run_times": {"this_property": ["Our DFT code, r²SCAN+rVV10 single point with density of states (66 atoms, 48 k-points, 280-point k-mesh for the density of states): 2.0 min on 16 vCPUs (AMD EPYC)."]}}